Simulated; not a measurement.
{"formula": "C14H12IN3O6", "space_group": "P-1", "property": "orbital make-up of the electronic states", "method": {"name": "r²SCAN+rVV10, with Löwdin's projections of the states", "program": "our DFT code", "known_error": "In our tests on 61 crystals, our DFT code and VASP agreed within 0.05 eV on a centre and 1 point on a share nine times in ten, but another choice of orbitals often changes a share by 10 to 60% of itself, and typically moves a centre by 0.1 eV, or by 0.3 for an early metal's d and 0.7 for a metal's p."}, "notes": ["Our DFT code projects the states on free atoms' orbitals, made orthogonal by Löwdin's method, and our own script averages over energy, so counts and shares are approximate.", "A shell's centre is the mean energy of the middle 80% of its filled states, over all its element's atoms, and its marks are the means around their 10% and 90% points. Its count includes its share of the bonds, so a formally empty shell has one too.", "Energies are from the valence-band top, and states are counted down to −12 eV. A shell may have gaps between its marks, so its centre is a mean and needn't be a level. Weight in a distant band can pull a mark far out, and the centre too.", "The shares of the highest filled and the lowest empty state are means over any states that are degenerate with them. Those within 0.3 eV can differ, since a flatter band nearby can outweigh that state.", "The rest of the states lies in shells that aren't named, such as most elements' outer s, or in no orbital, as between the atoms.", "These states are calculated without spin–orbit coupling, which would split I 5p."], "caution": "Some of these results are doubtful; see the notes after them.", "structure": {"cell": {"a": 8.281, "b": 8.714, "c": 11.745, "alpha": 111.17, "beta": 102.09, "gamma": 94.35}, "sites": [["C", "2i", 0.0018, 0.2706, 0.0994], ["C", "2i", 0.0019, 0.435, 0.2009], ["C", "2i", 0.0084, 0.7428, 0.3955], ["C", "2i", 0.0655, 0.404, 0.6027], ["C", "2i", 0.0717, 0.5591, 0.6994], ["C", "2i", 0.0743, 0.5837, 0.1999], ["C", "2i", 0.0772, 0.7363, 0.2959], ["C", "2i", 0.3797, 0.3078, 0.7797], ["C", "2i", 0.3922, 0.4749, 0.8548], ["C", "2i", 0.4451, 0.2539, 0.675], ["C", "2i", 0.4543, 0.4542, 0.2775], ["C", "2i", 0.472, 0.623, 0.3506], ["C", "2i", 0.4765, 0.5944, 0.8254], ["C", "2i", 0.487, 0.7734, 0.9029], ["H", "2i", 0.0131, 0.8603, 0.4723], ["H", "2i", 0.054, 0.2869, 0.0262], ["H", "2i", 0.0764, 0.1928, 0.1371], ["H", "2i", 0.1249, 0.8004, 0.945], ["H", "2i", 0.1199, 0.3995, 0.5255], ["H", "2i", 0.1293, 0.5791, 0.1228], ["H", "2i", 0.1339, 0.8145, 0.7534], ["H", "2i", 0.1961, 0.6953, 0.6243], ["H", "2i", 0.3363, 0.512, 0.9339], ["H", "2i", 0.3889, 0.3629, 0.3014], ["H", "2i", 0.4277, 0.0048, 0.0754], ["H", "2i", 0.431, 0.123, 0.6162], ["O", "2i", 0.243, 0.2313, 0.9077], ["O", "2i", 0.2715, 0.0368, 0.739], ["O", "2i", 0.3262, 0.5598, 0.4793], ["O", "2i", 0.4224, 0.8199, 0.5276], ["O", "2i", 0.4214, 0.818, 0.9922], ["O", "2i", 0.4291, 0.1254, 0.1313], ["N", "2i", 0.1532, 0.7012, 0.6999], ["N", "2i", 0.291, 0.1831, 0.8108], ["N", "2i", 0.4014, 0.6717, 0.4599], ["I", "2i", 0.1897, 0.9565, 0.2904]], "relaxed_in": "r²SCAN+rVV10", "starting_structure": "a measured one from the Crystallography Open Database"}, "values": {"filled_shells": {"C 2p": {"electrons_per_atom": 2.6, "centre_eV": -5.74, "lower_mark_eV": -9.6, "upper_mark_eV": -2.3}, "H 1s": {"electrons_per_atom": 0.6, "centre_eV": -6.61, "lower_mark_eV": -10.0, "upper_mark_eV": -4.0}, "O 2p": {"electrons_per_atom": 4.4, "centre_eV": -5.01, "lower_mark_eV": -9.6, "upper_mark_eV": -2.7}, "N 2p": {"electrons_per_atom": 2.6, "centre_eV": -7.63, "lower_mark_eV": -9.7, "upper_mark_eV": -1.9}, "I 5p": {"electrons_per_atom": 4.9, "centre_eV": -2.25, "lower_mark_eV": -4.9, "upper_mark_eV": -1.4}}, "shares_within_0.3_eV_of_the_valence_band_top_percent": {"C 2p": 52, "N 2p": 30, "I 5p": 12, "O 2p": 3, "H 1s": 2, "the rest": 2}, "shares_within_0.3_eV_of_the_conduction_band_bottom_percent": {"O 2p": 38, "C 2p": 36, "N 2p": 22, "I 5p": 1, "the rest": 2}, "shares_of_the_highest_filled_state_percent": {"C 2p": 50, "N 2p": 31, "I 5p": 14, "O 2p": 2, "H 1s": 1, "the rest": 2}, "shares_of_the_lowest_empty_state_percent": {"C 2p": 38, "O 2p": 38, "N 2p": 21, "I 5p": 1, "the rest": 3}}, "ground_state": {"method": "r²SCAN+rVV10", "program": "our DFT code", "energy_above_hull_meV_per_atom": 400, "magnetic_order": "none"}, "notes_on_the_results": {"notes": ["What a shell has below the lowest energy that is counted, as in the 2s bands of N, O and F, is left out, so its count can be short. That limit may run through a band here, so the marks and centres of H 1s may depend on it.", "The remaining notes are on the crystal's structure and ground state.", "In our tests on crystals of molecules, so narrow a gap in r²SCAN+rVV10 was typically 25 to 40% narrower than HSE06's, which may itself be too narrow."]}, "run_times": {"this_property": ["Our DFT code, r²SCAN+rVV10 single point with density of states (72 atoms, 48 k-points, 294-point k-mesh for the density of states): 5.7 min on 16 vCPUs (Intel Xeon)."]}}